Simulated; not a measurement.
{"formula": "Ba8Mg2In", "space_group": "Immm", "property": "magnetic ground state among collinear orders", "method": {"name": "r²SCAN", "program": "dft", "known_error": "On metals with no moment on V to Ni or in an f shell in our tests, it told rightly whether a magnet has a net moment or is an antiferromagnet in 4 of 7, gave moments to 7 of 18 that have no magnetic order, and made weak magnets' moments several times too large. Its competing phases and elements may have used any of our builds. Put on one zero, their energies agreed within 0.13 meV per atom in nine of ten, but about one magnetic run in fifty ended in another state."}, "notes": ["The moments are spins alone, and a site's is that within a sphere whose radius is about 0.4 of its atom's shortest bond.", "A label such as Ba1 counts that element's sites, in the structure's order.", "The polarisation is averaged over about 0.1 eV."], "caution": "Some of these results are doubtful; see the notes after them.", "structure": {"cell": {"a": 5.953, "b": 9.742, "c": 18.308}, "sites": [["Ba", "4g", 0, 0.3048, 0], ["Ba", "4i", 0, 0, 0.1437], ["Ba", "8l", 0, 0.22, 0.3469], ["Mg", "4j", 0.5, 0, 0.3079], ["In", "2b", 0, 0.5, 0.5]], "relaxed_in": "r²SCAN", "starting_structure": "a calculated one from the Alexandria database"}, "values": {"magnetic_order": "ferromagnetic", "kind_of_order_is_decided_in_this_method": false, "net_moment_μB_per_formula_unit": 3.4, "magnetisation_T": 0.075, "site_moments_μB": {"Ba1": 0.13, "Ba2": 0.2, "Ba3": 0.13, "Mg": 0.12, "In": -0.04}, "spin_polarisation_at_fermi_level_percent": 4, "list_of_orders": [{"order": "parallel spins", "energy_meV_per_magnetic_atom": 0}, {"order": "parallel spins (0.1 μB on Ba)", "energy_meV_per_magnetic_atom": 3.5}, {"order": "spins opposed in half of the Ba2–Ba2 pairs at 6.91 Å", "energy_meV_per_magnetic_atom": 7.8}, {"order": "no moments", "energy_meV_per_magnetic_atom": 17.3}]}, "ground_state": {"method": "r²SCAN", "program": "dft", "energy_above_hull_meV_per_atom": 79}, "notes_on_the_results": {"notes": ["By their coarse meshes of k-points, the list's energies can be several meV off.", "Another structure of this formula, one from Alexandria in space group C2/m, lies 54 meV per atom below the crystal.", "The magnetic order is undecided, since the lowest states are too close to rank with confidence. One of them has a net moment of 1.2 μB per formula unit, and the values are for another. DFT often gives a metal weak moments that the real one lacks, so this one's may not be real.", "No state is clearly lower than this one, of those found from ten collinear starts. The list's distances and energies, per Ba or Mg atom, are from rougher runs with fewer k-points, on the structure relaxed from parallel spins. With the two compared states relaxed and with the full k-points, the best other state lies 4.4 meV per Ba or Mg atom higher. One rougher run, whose opposed spins are slight within the atomic spheres, ended 2.9 meV per Ba or Mg atom above parallel spins, and isn't counted among the other states. So parallel spins may lead by less or not at all."]}}